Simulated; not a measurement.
{"material": "GaN/In₀.₁₂₅Al₀.₈₇₅N on GaN(0001)", "family": "junctions of wurtzite nitrides and oxides", "design": {"substrate": "GaN", "face": "0001", "first": "GaN", "second": "In0.125Al0.875N"}, "junction": "GaN/In₀.₁₂₅Al₀.₈₇₅N on GaN(0001)", "substrate": "GaN", "face": "0001", "method": "VASP. Each layer is strained to the substrate's lattice and relaxed in r²SCAN+rVV10. Its band edges are HSE06's, plus the shift that spin–orbit coupling gives the valence edge in r²SCAN. A superlattice of the two, relaxed in r²SCAN, lines them up. An alloy's conduction edge is the centre of its lowest unfolded valley.", "check_against_measurements": {"summary": "Against ten measured wurtzite junctions, all with GaN or ZnO as one side, changes in the barrier for holes were worse than predicting none. That comes from ScAlN on GaN, which missed a second-hand value (Jin et al., 2020, as quoted by Lonergan et al., 2026) by 0.79 eV. Our DFT code gives the same barrier within 0.01, and the cause is unchecked. Scandium was left out of these rules after that was seen. The other nine missed by 0.07 on average, where their measured barriers average only 0.11 and none is over 0.25, so they miss the bar too. Of four barriers for electrons, two came out at about half the measured value, and one at over twice it. Larger barriers are unchecked, and the gaps weren't scored.", "properties": {"barrier for electrons": {"bar": "missed, with only four measured junctions against the six needed, which were 0.18 eV off on barriers that average 0.33", "least_change_taken_as_resolved": "0.35 eV"}, "barrier for holes": {"bar": "missed, with an error in a change of 0.25 eV, or 0.09 without one junction with scandium, where predicting no change has 0.17 and the bar is half of that", "least_change_taken_as_resolved": "0.35 eV"}}, "failed": {"barrier for holes, counting one junction with scandium, which was then left out of the family": "an error in a change of 0.25 eV, against a bar of 0.09 and 0.17 for predicting no change"}}, "limits": "The atoms are at rest and the interfaces abrupt. Each layer is taken as coherent and uniform, whether or not it could be grown so. This method's gaps are mostly too small, by up to about 0.3 eV in cubic III–V compounds, 0.5 in cubic II–VI ones and 0.9 in ZnO, so it can close a narrow gap that is really open. On this polar face the layers' polarisation gives them fields. The barriers are the steps at the interfaces, without those. An alloy's small cell can split its top valence bands without any strain, which lifts its valence edge. The small cell also mixes the valleys, so the conduction edge can lie 0.3 eV above the cell's lowest level, and is then uncertain by about 0.1. The line-up is the mean over two cuts of the alloy's cell, of which the first is shown.", "definition": "A barrier is the step in energy that a carrier meets in passing from the first layer into the second, as the mean of the superlattice's two interfaces. For electrons it is the second layer's conduction edge less the first's, and for holes the first layer's valence edge less the second's.", "barriers_eV": {"HSE06": {"electrons": 0.652, "holes": 0.462}, "HSE06 with spin–orbit coupling": {"electrons": 0.652, "holes": 0.464}}, "alignment_as_calculated": "of type I, with both carriers in the first layer", "fields_along_0001_in_the_superlattices_layers_MV_per_cm": [-3.1, 4.2], "first_layer": {"material": "GaN", "cell": "four atoms", "unstrained_a_by_Vegards_law_A": 3.182, "mean_strain_in_plane_percent": 0.0, "strain_along_growth_axis_percent": -0.0, "mean_tensile_stress_in_plane_GPa": 0.0, "mean_bond_lengths_A": {"Ga–N": 1.947}, "band_gap_eV": {"HSE06": 3.224, "HSE06 with spin–orbit coupling": 3.223}, "HSE06_valleys_above_conduction_edge_eV": {"Γ": [-0.0], "U": [2.18, 2.18, 2.18], "K": [3.11], "M": [3.15, 3.15, 3.15]}, "r2SCAN_splitting_of_top_two_valence_bands_eV": 0.004, "structure_before_relaxing": {"cell_A": [[3.182, 0.0, 0.0], [-1.591, 2.756, 0.0], [0.0, 0.0, 5.181]], "symbols": ["Ga", "N", "Ga", "N"], "positions_A": [[0.0, 1.837, 1.295], [0.0, 1.837, 3.238], [1.591, 0.919, 3.886], [1.591, 0.919, 0.648]]}, "structure_after_relaxing": {"cell_A": [[3.182, 0.0, 0.0], [-1.591, 2.756, 0.0], [0.0, 0.0, 5.181]], "symbols": ["Ga", "N", "Ga", "N"], "positions_A": [[0.0, 1.837, 1.291], [0.0, 1.837, 3.243], [1.591, 0.919, 3.881], [1.591, 0.919, 0.652]]}}, "second_layer": {"material": "In0.125Al0.875N", "cell": "one special quasirandom structure of 32 atoms", "unstrained_a_by_Vegards_law_A": 3.157, "mean_strain_in_plane_percent": 0.79, "strain_along_growth_axis_percent": -0.35, "mean_tensile_stress_in_plane_GPa": 3.5, "mean_bond_lengths_A": {"Al–N": 1.909, "In–N": 2.1}, "band_gap_eV": {"HSE06": 4.338, "HSE06 with spin–orbit coupling": 4.338}, "HSE06_valleys_above_conduction_edge_eV": {"Γ": [0.0], "U": [1.48, 1.49, 1.48], "K": [1.84], "M": [2.26, 2.24, 2.26]}, "r2SCAN_splitting_of_top_two_valence_bands_by_strain_and_the_cells_low_symmetry_eV": 0.122, "structure_before_relaxing": {"cell_A": [[6.364, 0.0, 0.0], [-3.182, 5.511, 0.0], [0.0, 0.0, 10.078]], "symbols": ["In", "N", "Al", "N", "Al", "N", "Al", "N", "Al", "N", "In", "N", "Al", "N", "Al", "N", "Al", "N", "Al", "N", "Al", "N", "Al", "N", "Al", "N", "Al", "N", "Al", "N", "Al", "N"], "positions_A": [[0.0, 1.837, 1.26], [0.0, 1.837, 3.149], [1.591, 0.919, 3.779], [1.591, 0.919, 0.63], [0.0, 1.837, 6.299], [0.0, 1.837, 8.189], [1.591, 0.919, 8.818], [1.591, 0.919, 5.669], [-1.591, 4.593, 1.26], [-1.591, 4.593, 3.149], [0.0, 3.674, 3.779], [0.0, 3.674, 0.63], [-1.591, 4.593, 6.299], [-1.591, 4.593, 8.189], [0.0, 3.674, 8.818], [0.0, 3.674, 5.669], [3.182, 1.837, 1.26], [3.182, 1.837, 3.149], [4.773, 0.919, 3.779], [4.773, 0.919, 0.63], [3.182, 1.837, 6.299], [3.182, 1.837, 8.189], [4.773, 0.919, 8.818], [4.773, 0.919, 5.669], [1.591, 4.593, 1.26], [1.591, 4.593, 3.149], [3.182, 3.674, 3.779], [3.182, 3.674, 0.63], [1.591, 4.593, 6.299], [1.591, 4.593, 8.189], [3.182, 3.674, 8.818], [3.182, 3.674, 5.669]]}, "structure_after_relaxing": {"cell_A": [[6.364, 0.0, 0.0], [-3.182, 5.511, 0.0], [0.0, 0.0, 10.091]], "symbols": ["In", "N", "Al", "N", "Al", "N", "Al", "N", "Al", "N", "In", "N", "Al", "N", "Al", "N", "Al", "N", "Al", "N", "Al", "N", "Al", "N", "Al", "N", "Al", "N", "Al", "N", "Al", "N"], "positions_A": [[-0.0, 1.823, 1.212], [-0.0, 1.698, 3.331], [1.598, 0.904, 3.81], [1.73, 0.857, 0.556], [-0.0, 1.807, 6.335], [-0.0, 1.82, 8.252], [1.617, 0.911, 8.773], [1.601, 0.899, 5.729], [-1.598, 4.612, 1.183], [-1.717, 4.679, 3.086], [0.0, 3.72, 3.814], [0.0, 3.822, 0.577], [-1.614, 4.589, 6.344], [-1.616, 4.591, 8.229], [0.0, 3.694, 8.759], [-0.0, 3.671, 5.941], [3.182, 1.826, 1.23], [3.182, 1.835, 3.18], [4.766, 0.904, 3.81], [4.634, 0.857, 0.556], [3.182, 1.84, 6.282], [3.182, 1.85, 8.177], [4.747, 0.911, 8.773], [4.763, 0.899, 5.729], [1.598, 4.612, 1.183], [1.717, 4.679, 3.086], [3.182, 3.693, 3.738], [3.182, 3.661, 0.63], [1.614, 4.589, 6.344], [1.616, 4.591, 8.229], [3.182, 3.663, 8.812], [3.182, 3.676, 5.674]]}}, "superlattice_before_relaxing": {"cell_A": [[6.364, 0.0, 0.0], [-3.182, 5.511, 0.0], [0.0, 0.0, 30.679]], "symbols": ["Ga", "N", "Ga", "N", "Ga", "N", "Ga", "N", "Ga", "N", "Ga", "N", "Ga", "N", "Ga", "N", "Ga", "N", "Ga", "N", "Ga", "N", "Ga", "N", "Ga", "N", "Ga", "N", "Ga", "N", "Ga", "N", "Ga", "N", "Ga", "N", "Ga", "N", "Ga", "N", "Ga", "N", "Ga", "N", "Ga", "N", "Ga", "N", "In", "N", "Al", "N", "Al", "N", "Al", "N", "Al", "N", "In", "N", "Al", "N", "Al", "N", "Al", "N", "Al", "N", "Al", "N", "Al", "N", "Al", "N", "Al", "N", "Al", "N", "Al", "N", "In", "N", "Al", "N", "Al", "N", "In", "N", "Al", "N", "Al", "N", "Al", "N", "Al", "N"], "positions_A": [[0.0, 1.837, 1.291], [-0.0, 1.837, 3.243], [1.591, 0.919, 3.881], [1.591, 0.919, 0.652], [0.0, 1.837, 6.471], [-0.0, 1.837, 8.423], [1.591, 0.919, 9.062], [1.591, 0.919, 5.833], [0.0, 1.837, 11.652], [-0.0, 1.837, 13.604], [1.591, 0.919, 14.243], [1.591, 0.919, 11.014], [-1.591, 4.593, 1.291], [-1.591, 4.593, 3.243], [-0.0, 3.674, 3.881], [0.0, 3.674, 0.652], [-1.591, 4.593, 6.471], [-1.591, 4.593, 8.423], [-0.0, 3.674, 9.062], [0.0, 3.674, 5.833], [-1.591, 4.593, 11.652], [-1.591, 4.593, 13.604], [-0.0, 3.674, 14.243], [0.0, 3.674, 11.014], [3.182, 1.837, 1.291], [3.182, 1.837, 3.243], [4.773, 0.919, 3.881], [4.773, 0.919, 0.652], [3.182, 1.837, 6.471], [3.182, 1.837, 8.423], [4.773, 0.919, 9.062], [4.773, 0.919, 5.833], [3.182, 1.837, 11.652], [3.182, 1.837, 13.604], [4.773, 0.919, 14.243], [4.773, 0.919, 11.014], [1.591, 4.593, 1.291], [1.591, 4.593, 3.243], [3.182, 3.674, 3.881], [3.182, 3.674, 0.652], [1.591, 4.593, 6.471], [1.591, 4.593, 8.423], [3.182, 3.674, 9.062], [3.182, 3.674, 5.833], [1.591, 4.593, 11.652], [1.591, 4.593, 13.604], [3.182, 3.674, 14.243], [3.182, 3.674, 11.014], [-0.0, 1.823, 16.755], [-0.0, 1.698, 18.874], [1.598, 0.904, 19.353], [1.73, 0.857, 16.098], [-0.0, 1.807, 21.878], [-0.0, 1.82, 23.795], [1.617, 0.911, 24.316], [1.601, 0.899, 21.272], [-1.598, 4.612, 16.726], [-1.717, 4.679, 18.628], [-0.0, 3.72, 19.356], [-0.0, 3.822, 16.12], [-1.614, 4.589, 21.887], [-1.616, 4.591, 23.771], [-0.0, 3.694, 24.302], [-0.0, 3.671, 21.484], [3.182, 1.826, 16.772], [3.182, 1.835, 18.723], [4.766, 0.904, 19.353], [4.634, 0.857, 16.098], [3.182, 1.84, 21.824], [3.182, 1.85, 23.72], [4.747, 0.911, 24.316], [4.763, 0.899, 21.272], [1.598, 4.612, 16.726], [1.717, 4.679, 18.628], [3.182, 3.693, 19.281], [3.182, 3.661, 16.173], [1.614, 4.589, 21.887], [1.616, 4.591, 23.771], [3.182, 3.663, 24.354], [3.182, 3.676, 21.217], [-0.0, 1.823, 26.846], [-0.0, 1.698, 28.965], [1.598, 0.904, 29.444], [1.73, 0.857, 26.19], [-1.598, 4.612, 26.817], [-1.717, 4.679, 28.719], [-0.0, 3.72, 29.447], [-0.0, 3.822, 26.211], [3.182, 1.826, 26.863], [3.182, 1.835, 28.814], [4.766, 0.904, 29.444], [4.634, 0.857, 26.19], [1.598, 4.612, 26.817], [1.717, 4.679, 28.719], [3.182, 3.693, 29.372], [3.182, 3.661, 26.264]]}, "superlattice_after_relaxing": {"cell_A": [[6.364, 0.0, 0.0], [-3.182, 5.511, 0.0], [0.0, 0.0, 30.679]], "symbols": ["Ga", "N", "Ga", "N", "Ga", "N", "Ga", "N", "Ga", "N", "Ga", "N", "Ga", "N", "Ga", "N", "Ga", "N", "Ga", "N", "Ga", "N", "Ga", "N", "Ga", "N", "Ga", "N", "Ga", "N", "Ga", "N", "Ga", "N", "Ga", "N", "Ga", "N", "Ga", "N", "Ga", "N", "Ga", "N", "Ga", "N", "Ga", "N", "In", "N", "Al", "N", "Al", "N", "Al", "N", "Al", "N", "In", "N", "Al", "N", "Al", "N", "Al", "N", "Al", "N", "Al", "N", "Al", "N", "Al", "N", "Al", "N", "Al", "N", "Al", "N", "In", "N", "Al", "N", "Al", "N", "In", "N", "Al", "N", "Al", "N", "Al", "N", "Al", "N"], "positions_A": [[-0.0, 1.786, 1.305], [0.0, 1.807, 3.263], [1.594, 0.909, 3.894], [1.605, 0.889, 0.632], [0.0, 1.833, 6.466], [0.0, 1.838, 8.421], [1.587, 0.92, 9.054], [1.594, 0.914, 5.847], [0.0, 1.847, 11.652], [0.0, 1.854, 13.623], [1.617, 0.924, 14.195], [1.586, 0.927, 11.009], [-1.618, 4.585, 1.334], [-1.606, 4.584, 3.28], [0.0, 3.657, 3.867], [-0.0, 3.661, 0.859], [-1.586, 4.587, 6.468], [-1.588, 4.595, 8.423], [0.0, 3.673, 9.052], [0.0, 3.667, 5.831], [-1.594, 4.597, 11.625], [-1.598, 4.599, 13.575], [0.0, 3.713, 14.219], [0.0, 3.679, 11.008], [3.182, 1.828, 1.276], [3.182, 1.828, 3.241], [4.77, 0.909, 3.894], [4.759, 0.889, 0.632], [3.182, 1.829, 6.483], [3.182, 1.836, 8.434], [4.777, 0.92, 9.054], [4.77, 0.914, 5.847], [3.182, 1.851, 11.614], [3.182, 1.861, 13.556], [4.747, 0.924, 14.195], [4.778, 0.927, 11.009], [1.618, 4.584, 1.334], [1.606, 4.584, 3.28], [3.182, 3.656, 3.908], [3.182, 3.664, 0.591], [1.587, 4.587, 6.468], [1.588, 4.595, 8.423], [3.182, 3.678, 9.044], [3.182, 3.664, 5.857], [1.594, 4.598, 11.625], [1.598, 4.599, 13.575], [3.182, 3.681, 14.226], [3.182, 3.685, 10.992], [0.0, 1.829, 16.779], [0.0, 1.706, 18.887], [1.597, 0.913, 19.369], [1.729, 0.863, 16.13], [-0.0, 1.811, 21.884], [-0.0, 1.822, 23.787], [1.617, 0.912, 24.312], [1.602, 0.904, 21.274], [-1.602, 4.624, 16.761], [-1.72, 4.688, 18.647], [-0.0, 3.727, 19.371], [-0.0, 3.837, 16.176], [-1.614, 4.594, 21.892], [-1.617, 4.593, 23.764], [-0.0, 3.696, 24.298], [-0.0, 3.676, 21.486], [3.182, 1.837, 16.792], [3.182, 1.844, 18.731], [4.767, 0.913, 19.369], [4.635, 0.863, 16.13], [3.182, 1.844, 21.833], [3.182, 1.852, 23.715], [4.747, 0.912, 24.312], [4.762, 0.904, 21.274], [1.602, 4.624, 16.761], [1.719, 4.688, 18.647], [3.182, 3.701, 19.302], [3.182, 3.677, 16.203], [1.613, 4.594, 21.892], [1.617, 4.593, 23.764], [3.182, 3.665, 24.35], [3.182, 3.68, 21.221], [0.0, 1.823, 26.83], [-0.0, 1.693, 28.934], [1.599, 0.898, 29.408], [1.73, 0.855, 26.174], [-1.597, 4.61, 26.803], [-1.716, 4.671, 28.693], [-0.0, 3.713, 29.433], [-0.0, 3.822, 26.192], [3.182, 1.824, 26.847], [3.182, 1.831, 28.781], [4.765, 0.898, 29.408], [4.634, 0.855, 26.174], [1.597, 4.61, 26.803], [1.716, 4.671, 28.693], [3.182, 3.687, 29.343], [3.182, 3.66, 26.247]]}, "run_times": ["r²SCAN+rVV10 relaxation of a strained layer in VASP, 2 runs (4 to 32 atoms): 84 to 1,568 s each on 16 vCPUs (AMD EPYC, Intel Xeon).", "r²SCAN and HSE06 levels of a strained layer in VASP, 2 runs (4 to 32 atoms): 319 to 1,230 s each on 16 vCPUs (AMD EPYC).", "r²SCAN levels of a strained layer, without and with spin–orbit coupling, in VASP, 2 runs (4 to 32 atoms): 88 to 554 s each on 16 vCPUs (AMD EPYC).", "r²SCAN relaxation of the superlattice in VASP, 2 runs (96 atoms): 1,636 to 2,932 s each on 60 vCPUs (AMD EPYC, Intel Xeon)."]}